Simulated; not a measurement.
{"about": "The threshold displacement energy is the least kinetic energy that one atom of a crystal has to be given for a defect to be left behind. It decides which ions and electrons damage the crystal in plasma etching, ion implantation and electron microscopy, and it depends strongly on the direction of the kick.", "case": "Sb, bonded to 6 Te, in Sb2Te3 (tetradymite structure), kicked in one direction (random direction 5, along [−0.07 1 −0.93 −0.04], 44° from pointing at a bonded neighbour)", "series": ["Displacing Sb, bonded to 6 Te, in Sb2Te3 (tetradymite structure), as the kick's direction (indexed in hexagonal axes) changes", "Displacing an atom A, bonded to 6 X, in crystals A2X3 of the tetradymite structure, with the kick's direction fixed (random direction 5, along [−0.07 1 −0.93 −0.04], 44° from pointing at a bonded neighbour), as the crystal changes"], "method": "Born–Oppenheimer molecular dynamics in r²SCAN, in VASP (plane waves to 300 eV, the PAW files Sb, Te, one mean-value k-point, no spin, and Gaussian smearing of 0.1 eV), in a cell of 140 atoms at the lattice constants of r²SCAN+rVV10. One atom of the relaxed crystal is given the kick, and our own velocity Verlet integrator moves the atoms on VASP's forces. Friction on the half of the atoms that lie farthest from the kick stands in for the rest of the crystal. A trajectory ends once every atom is back on a site of its own element, though not necessarily its first one, or once the damage has stopped changing. What is left is then relaxed, and counts as damage if an atom is still out of place and the cell lies over 0.5 eV above the perfect one. The kick is raised in strides of 20%, or more while no atom gets far, and the first stride that leaves damage is halved. Where an atom first went over 1.8 bonds and came back, at under two thirds of the threshold, the kicks 9.5% on either side are tried too. In this direction the damage was watched three times as long as in others, since that of one kick had healed, or seemed to change, after the usual time. This is the bulk crystal, in which the next layer stops an atom that would leave a monolayer.", "limits": "The nuclei are classical and start at rest, with no thermal or zero-point motion, which would blur the threshold. The electrons stay in their lowest state without spin, so excited states and doping play no part. The cell as a whole is neutral, though a vacancy and an interstitial in it can take opposite charges. Damage counts as lasting if it's still there at the end, however small the barrier to its healing, so much of it may not survive at room temperature. A stronger kick doesn't always leave more damage, and a narrow window of damage can be missed between the kicks that were tried, or below them.", "tests_of_the_method": "The cell's size, the friction and the rules for ending a trajectory were tested without DFT, on 180 thresholds in eight classical models of Si, diamond, SiC, GaN, CdTe, quartz and MgO, against longer runs in cells of about 4,000 atoms with no friction, and with the damage relaxed in both. Of the thresholds for any damage, 60% were the same and 86% within 20%, but 8% differed by over a factor of 1.5, and those for a vacancy and an interstitial did about as well. In the same models a search in steps of 9.5% found a lower window of damage in a tenth of the cases, a median 30% lower. The PAW files' errors at short range are from two free atoms' energy in r²SCAN, in VASP at 400 eV, less that with all electrons, in PySCF. Of 24 relaxed vacancy–interstitial pairs that were drawn at random (in Al2O3, AlN, GaAs, Ge, MgO, Si3N4, SiC, SiGe, SiO2), and run for 0.5 ps at about 250 K, 24 lasted. ", "lab_check": "In crystals of this sort these thresholds haven't been checked against measurements. In oxides, the same method's least thresholds for O came out 60% and 72% under two measured ones.", "crystal_in_r²SCAN": {"name": "Sb2Te3 (tetradymite structure)", "axes_in_which_directions_are_indexed_Å": {"a": [4.286, 0.0, 0.0], "b": [-2.143, 3.712, 0.0], "c": [0.0, 0.0, 31.085]}, "volume_per_atom_Å³": 32.96, "masses_Da": {"Sb": 121.76, "Te": 127.6}, "shortest_distance_between_the_supercell's_images_Å": 17.2, "the_struck_atom's_bonds_Å": {"Te": [3.0, 3.0, 3.01, 3.17, 3.17, 3.18]}, "note": "The cell, and so its axes and volume, are r²SCAN+rVV10's.", "the_struck_atom's_Bader_charge": 0.59, "mean_Bader_charges": {"Sb": 0.59, "Te": -0.39}}, "direction": {"name": "random direction 5, along [−0.07 1 −0.93 −0.04], 44° from pointing at a bonded neighbour", "unit_vector": [-0.059, 0.986, -0.158], "atoms_near_its_line": [{"element": "Te", "ahead_Å": 1.4, "aside_Å": 2.85}, {"element": "Te", "ahead_Å": 1.66, "aside_Å": 2.7}, {"element": "Te", "ahead_Å": 2.17, "aside_Å": 2.07}, {"element": "Sb", "ahead_Å": 3.53, "aside_Å": 2.43}, {"element": "Sb", "ahead_Å": 3.78, "aside_Å": 2.01}]}, "threshold_displacement_energy_in_r²SCAN": {"for_any_lasting_damage": {"eV": 8.69, "between_eV": [8.29, 9.09]}, "for_a_vacancy_and_an_interstitial": {"eV": 18.0, "between_eV": [17.2, 18.8]}, "about": "Each is the middle of the two kicks that it lies between. The second needs an empty site: one that is left over when as many sites as possible are each given an atom of their own, within 0.8 of their shortest bond, or 0.65 for an atom of another element that has a nearer site. The second is usually sought up to three times the first, or 153 eV. The first also counts switched bonds and swapped atoms, if they cost over 0.5 eV. Either counts damage among any of the crystal's elements, and not only the struck one."}, "kicks_tried_in_r²SCAN": [{"kick_eV": 6.91, "outcome": "no damage: the crystal healed", "farthest_move_of_the_struck_atom_Å": 2.9, "most_kinetic_energy_of_another_atom_eV": 1.4, "fs": 912, "steps": 130, "drift_in_energy_as_percent_of_the_kick": -0.1}, {"kick_eV": 8.29, "outcome": "no damage: the crystal healed", "farthest_move_of_the_struck_atom_Å": 3.15, "most_kinetic_energy_of_another_atom_eV": 1.6, "fs": 915, "steps": 133, "drift_in_energy_as_percent_of_the_kick": 0.4}, {"kick_eV": 9.09, "outcome": "damage with no empty site (atoms on another element's site: 1 Sb and 1 Te)", "farthest_move_of_the_struck_atom_Å": 3.84, "most_kinetic_energy_of_another_atom_eV": 1.7, "stored_energy_eV": 0.99, "fs": 3177, "steps": 436, "drift_in_energy_as_percent_of_the_kick": -0.3}, {"kick_eV": 9.95, "outcome": "damage with no empty site (atoms on another element's site: 1 Sb and 1 Te)", "farthest_move_of_the_struck_atom_Å": 3.94, "most_kinetic_energy_of_another_atom_eV": 1.8, "stored_energy_eV": 0.99, "fs": 3166, "steps": 436, "drift_in_energy_as_percent_of_the_kick": 0.6}, {"kick_eV": 11.9, "outcome": "no damage: the crystal healed", "farthest_move_of_the_struck_atom_Å": 3.93, "most_kinetic_energy_of_another_atom_eV": 2.9, "fs": 923, "steps": 141, "drift_in_energy_as_percent_of_the_kick": -0.1}, {"kick_eV": 14.3, "outcome": "no damage: the crystal healed", "farthest_move_of_the_struck_atom_Å": 4.28, "most_kinetic_energy_of_another_atom_eV": 4.5, "fs": 1060, "steps": 164, "drift_in_energy_as_percent_of_the_kick": -0.5}, {"kick_eV": 17.2, "outcome": "no damage: the crystal healed", "farthest_move_of_the_struck_atom_Å": 4.76, "most_kinetic_energy_of_another_atom_eV": 6.7, "fs": 1237, "steps": 193, "drift_in_energy_as_percent_of_the_kick": -0.6}, {"kick_eV": 18.8, "outcome": "damage (empty sites: 1 Sb; atoms between sites or sharing one: 1 Te; atoms on another element's site: 1 Sb)", "farthest_move_of_the_struck_atom_Å": 5.62, "most_kinetic_energy_of_another_atom_eV": 8.0, "stored_energy_eV": 3.25, "fs": 3953, "steps": 558, "drift_in_energy_as_percent_of_the_kick": -0.4}, {"kick_eV": 20.6, "outcome": "damage (empty sites: 1 Sb; atoms between sites or sharing one: 1 Sb and 1 Te; atoms on another element's site: 1 Sb and 1 Te)", "farthest_move_of_the_struck_atom_Å": 5.81, "most_kinetic_energy_of_another_atom_eV": 9.5, "stored_energy_eV": 3.89, "fs": 2235, "steps": 332, "drift_in_energy_as_percent_of_the_kick": -0.8}], "course_of_the_weakest_damaging_kick_in_r²SCAN": {"kick_eV": 9.09, "columns": ["fs", "the struck atom's distance from its site, Å", "its kinetic energy, eV", "the cell's potential energy, eV"], "rows": [[8.04, 0.3, 8.88, 0.21], [11.04, 0.42, 8.69, 0.4], [17.15, 0.64, 8.09, 0.99], [23.52, 0.86, 7.2, 1.81], [33.93, 1.19, 5.56, 3.09], [54.86, 1.73, 3.51, 3.6], [80.01, 2.27, 2.73, 3.52], [116.93, 2.91, 1.03, 5.56], [176.93, 3.14, 0.0, 6.22], [259.43, 3.25, 0.06, 6.45], [386.93, 3.03, 0.17, 5.37], [574.43, 2.37, 0.44, 5.08], [859.43, 2.04, 0.01, 5.28], [1294.43, 2.0, 0.15, 3.99], [1939.43, 3.79, 0.24, 2.47], [2899.43, 3.37, 0.01, 1.89]], "highest_potential_energy": {"eV": 6.69, "as_percent_of_the_kick": 74, "fs": 229.4, "the_struck_atom's_distance_from_its_site_Å": 3.19}, "most_kinetic_energy_of_another_atom": {"element": "Te", "eV": 1.69, "fs": 69.6}, "closest_approaches_Å": {"Sb–Sb": 2.79, "Sb–Te": 2.38, "Te–Te": 2.53}, "error_of_the_PAW_files_for_two_free_atoms_that_close_as_percent_of_the_kick": {"Sb–Te": 0.0}}, "what_it_leaves_in_r²SCAN": {"kick_eV": 9.09, "the_struck_atom_ends": "on a site of Te, 3.1 Å from its start", "empty_sites": [], "atoms_out_of_place": 2, "those_atoms": [{"atom": "the struck Sb (number 0)", "moved_Å": 3.15, "nearest_site": "Te", "from_that_site_Å": 0.2, "neighbours_Å": [["Te", 2.95], ["Sb", 2.96], ["Sb", 2.97]]}, {"atom": "another Te (number 34)", "moved_Å": 2.8, "nearest_site": "Sb", "from_that_site_Å": 0.2, "neighbours_Å": [["Sb", 2.95], ["Te", 2.99], ["Te", 3.02], ["Te", 3.18], ["Te", 3.2], ["Te", 3.41]]}], "atoms_that_took_a_like_atom's_site": 0, "stored_energy_eV": 0.99, "stored_as_percent_of_the_kick": 11}, "what_the_weakest_kick_that_empties_a_site_leaves_in_r²SCAN": {"kick_eV": 18.8, "the_struck_atom_ends": "on a site of Te, 5.2 Å from its start", "empty_sites": [{"element": "Sb", "from_the_struck_atom's_site_Å": 0.0}], "atoms_out_of_place": 2, "those_atoms": [{"atom": "the struck Sb (number 0)", "moved_Å": 5.23, "nearest_site": "Te", "from_that_site_Å": 0.17, "from_the_nearest_empty_site_or_its_periodic_image_Å": 5.23, "neighbours_Å": [["Sb", 2.89], ["Sb", 3.03], ["Sb", 3.08], ["Sb", 3.1], ["Sb", 3.12], ["Sb", 3.18]]}, {"atom": "another Te (number 38)", "moved_Å": 2.81, "nearest_site": "Te", "from_that_site_Å": 2.79, "from_the_nearest_empty_site_or_its_periodic_image_Å": 9.07, "neighbours_Å": [["Te", 2.95], ["Te", 2.96], ["Te", 2.97], ["Te", 3.05], ["Te", 3.09], ["Te", 3.09]]}], "atoms_that_took_a_like_atom's_site": 1, "stored_energy_eV": 3.25, "stored_as_percent_of_the_kick": 17}, "energies_by_method": {"about": "Single points in VASP, without spin, on the r²SCAN structures from the kick of 9.09 eV, each less the perfect cell's energy in the same method. They show how far the methods agree on the energies behind the threshold, and aren't thresholds themselves.", "potential_energy_of_its_highest_frame": {"r²SCAN": {"eV": 6.7}, "PBEsol": {"eV": 5.93, "percent_over_r²SCAN": -11.4}, "RPBE": {"eV": 6.18, "percent_over_r²SCAN": -7.7}, "HSE06": {"eV": 6.55, "percent_over_r²SCAN": -2.1}, "with_other_settings": {"r²SCAN on four k-points": {"eV": 6.63, "percent_over_r²SCAN": -1.0}}, "the_methods_agree_on_its_sign": true}, "energy_stored_in_the_relaxed_damage": {"r²SCAN": {"eV": 0.99}, "PBEsol": {"eV": 0.87, "percent_over_r²SCAN": -12.1}, "RPBE": {"eV": 0.89, "percent_over_r²SCAN": -10.2}, "HSE06": {"eV": 1.0, "percent_over_r²SCAN": 1.1}, "with_other_settings": {"r²SCAN on four k-points": {"eV": 1.0, "percent_over_r²SCAN": 1.1}}, "the_methods_agree_on_its_sign": true}, "spin": "In r²SCAN, a start from parallel moments on the atoms around the damage finds no lower state with spin."}, "projectiles_from_r²SCAN's_threshold_for_any_damage": {"about": "The least energy with which each could hand a free atom of this element 8.69 eV, in one head-on collision. These aren't a real ion's thresholds: it loses energy on its way in and pushes on several atoms at once, but in a compound can hand on more by way of another element's atom.", "ions_eV": {"H": 267.0, "He": 70.5, "B": 29.0, "F": 18.6, "Ar": 11.7, "As": 9.21, "Xe": 8.7}, "electron_keV": 357.0}, "structures": {"about": "Lengths are in Å, positions are Cartesian, and atoms are counted from 0.", "primitive_cell": {"symbols": ["Sb", "Sb", "Te", "Te", "Te"], "cell": [[2.1429, 1.2372, 10.3616], [-2.1429, 1.2372, 10.3616], [0.0, -2.4744, 10.3616]], "positions": [[0.0, 0.0, 12.3389], [0.0, 0.0, 18.7458], [0.0, 0.0, 0.0], [0.0, 0.0, 6.6796], [0.0, 0.0, 24.4051]]}, "struck_atom_of_the_primitive_cell": 0, "supercell_in_primitive_vectors": [[-4, 1, 2], [0, 3, -4], [0, -4, 3]], "struck_atom_of_the_supercell": {"number": 0, "starts_at": [-2.148, -13.607, -8.38]}, "supercell_after_the_kick_of_9.09_eV": {"symbols": ["Sb", "Sb", "Te", "Te", "Te", "Sb", "Sb", "Te", "Te", "Te", "Sb", "Sb", "Te", "Te", "Te", "Sb", "Sb", "Te", "Te", "Te", "Sb", "Sb", "Te", "Te", "Te", "Sb", "Sb", "Te", "Te", "Te", "Sb", "Sb", "Te", "Te", "Te", "Sb", "Sb", "Te", "Te", "Te", "Sb", "Sb", "Te", "Te", "Te", "Sb", "Sb", "Te", "Te", "Te", "Sb", "Sb", "Te", "Te", "Te", "Sb", "Sb", "Te", "Te", "Te", "Sb", "Sb", "Te", "Te", "Te", "Sb", "Sb", "Te", "Te", "Te", "Sb", "Sb", "Te", "Te", "Te", "Sb", "Sb", "Te", "Te", "Te", "Sb", "Sb", "Te", "Te", "Te", "Sb", "Sb", "Te", "Te", "Te", "Sb", "Sb", "Te", "Te", "Te", "Sb", "Sb", "Te", "Te", "Te", "Sb", "Sb", "Te", "Te", "Te", "Sb", "Sb", "Te", "Te", "Te", "Sb", "Sb", "Te", "Te", "Te", "Sb", "Sb", "Te", "Te", "Te", "Sb", "Sb", "Te", "Te", "Te", "Sb", "Sb", "Te", "Te", "Te", "Sb", "Sb", "Te", "Te", "Te", "Sb", "Sb", "Te", "Te", "Te"], "cell": [[-10.7144, -8.6604, -10.3616], [-6.4286, 13.6091, -10.3616], [8.5715, -12.3719, -10.3616]], "positions": [[-2.16, -11.09, -6.49], [-2.14, -13.63, -1.96], [-2.14, -13.61, -20.73], [-2.13, -13.61, -14.04], [-2.13, -13.61, 3.67], [-4.24, -9.91, -8.25], [-4.29, -9.9, -1.98], [-4.29, -9.89, -20.71], [-4.28, -9.89, -14.03], [-4.27, -9.91, 3.68], [-6.43, -6.18, -8.41], [-6.43, -6.19, -1.98], [-6.42, -6.18, -20.7], [-6.44, -6.19, -14.04], [-6.43, -6.17, 3.68], [-6.42, -8.67, 1.98], [-6.43, -8.66, 8.43], [-6.44, -8.64, -10.39], [-6.43, -8.64, -3.68], [-6.42, -8.65, 14.06], [-8.56, -2.48, -8.37], [-8.57, -2.47, -1.93], [-8.57, -2.49, -20.76], [-8.57, -2.47, -14.04], [-8.56, -2.47, 3.72], [-8.59, -4.95, 1.97], [-8.58, -4.96, 8.35], [-8.57, -4.95, -10.37], [-8.58, -4.94, -3.66], [-8.57, -4.96, 14.05], [-10.73, 1.24, -8.4], [-10.71, 1.23, -1.99], [-10.71, 1.24, -20.69], [-10.72, 1.23, -14.04], [-10.74, -1.1, 2.13], [-2.15, -6.19, -8.42], [-2.14, -6.17, -1.97], [-2.13, -6.19, -20.71], [-2.15, -6.19, -14.04], [-2.14, -6.19, 3.68], [-2.14, -8.66, 1.98], [-2.16, -8.66, 8.42], [-2.16, -8.66, -10.35], [-2.15, -8.68, -3.71], [-2.15, -8.64, 14.06], [-4.28, -2.47, -8.35], [-4.29, -2.46, -1.97], [-4.28, -2.46, -20.71], [-4.29, -2.46, -14.06], [-4.28, -2.47, 3.68], [-4.29, -4.95, 1.99], [-4.28, -4.96, 8.34], [-4.29, -4.95, -10.36], [-4.29, -4.94, -3.67], [-4.28, -4.95, 14.05], [-6.44, 1.23, -8.4], [-6.43, 1.24, -1.99], [-6.44, 1.25, -20.69], [-6.43, 1.23, -14.05], [-6.42, 1.25, 3.7], [-6.43, -1.22, 1.95], [-6.42, -1.24, 8.4], [-6.42, -1.24, -10.36], [-6.43, -1.24, -3.67], [-6.43, -1.24, 14.04], [-8.64, 2.46, 2.14], [-8.58, 2.47, 8.34], [-8.57, 2.48, -10.38], [-8.58, 2.48, -3.67], [-8.55, 2.46, 14.04], [2.14, -8.66, 1.98], [2.09, -8.69, 8.42], [2.15, -8.66, -10.39], [2.15, -8.65, -3.68], [2.14, -8.65, 14.03], [0.0, -2.47, -8.36], [0.01, -2.48, -1.99], [0.0, -2.48, -20.73], [0.01, -2.47, -14.06], [0.01, -2.47, 3.68], [0.0, -4.95, 1.96], [0.01, -4.96, 8.36], [-0.01, -4.95, -10.38], [-0.01, -4.94, -3.67], [0.01, -4.97, 14.04], [-2.16, 1.23, -8.41], [-2.11, 1.25, -1.98], [-2.15, 1.24, -20.71], [-2.14, 1.24, -14.03], [-2.14, 1.24, 3.68], [-2.15, -1.22, 1.98], [-2.13, -1.24, 8.39], [-2.15, -1.24, -10.35], [-2.13, -1.24, -3.68], [-2.14, -1.24, 14.04], [-4.3, 2.48, 2.0], [-4.28, 2.47, 8.37], [-4.29, 2.48, -10.38], [-4.3, 2.48, -3.68], [-4.28, 2.48, 14.03], [-6.44, 6.18, 1.95], [-6.43, 6.19, 8.4], [-6.43, 6.19, -10.37], [-6.44, 6.18, -3.67], [-6.43, 6.18, 14.04], [6.43, -8.66, 1.98], [6.41, -8.67, 8.35], [6.43, -8.67, -10.36], [6.43, -8.64, -3.67], [6.43, -8.66, 14.04], [4.26, -4.94, 1.95], [4.29, -4.98, 8.37], [4.28, -4.95, -10.36], [4.29, -4.94, -3.68], [4.29, -4.95, 14.03], [2.14, -1.22, 2.0], [2.12, -1.23, 8.37], [2.15, -1.23, -10.36], [2.16, -1.24, -3.69], [2.15, -1.25, 14.03], [0.01, 2.48, 1.97], [0.01, 2.52, 8.42], [-0.01, 2.47, -10.35], [-0.01, 2.47, -3.69], [0.0, 2.47, 14.04], [0.0, -0.01, 12.32], [0.04, -0.01, 18.79], [0.0, 0.0, -0.01], [-0.01, 0.0, 6.69], [0.01, 0.0, 24.4], [-2.15, 6.19, 1.96], [-2.13, 6.2, 8.41], [-2.14, 6.2, -10.36], [-2.13, 6.2, -3.7], [-2.15, 6.2, 14.08], [-4.29, 9.9, 1.97], [-4.28, 9.89, 8.37], [-4.28, 9.89, -10.34], [-4.29, 9.9, -3.69], [-4.29, 9.91, 14.07]]}}, "run_times": ["r²SCAN+rVV10 relaxation of the crystal's own cell in VASP (5 atoms): 5,179 s on 16 vCPUs (AMD EPYC).", "r²SCAN relaxation in VASP (140 atoms): 598 s on 32 vCPUs (AMD EPYC).", "a leg of a r²SCAN trajectory in VASP, 40 runs (140 atoms): 545 to 3,817 s each on 32 vCPUs (AMD EPYC, Intel Xeon).", "r²SCAN relaxation after a trajectory, in VASP, 4 runs (140 atoms): 257 to 765 s each on 32 vCPUs (AMD EPYC).", "single points in VASP (r²SCAN, PBEsol, RPBE), 3 runs (140 atoms): 188 to 277 s each on 32 vCPUs (AMD EPYC, Intel Xeon).", "single point in VASP (r²SCAN), 4 runs (140 atoms): 239 to 505 s each on 32 vCPUs (AMD EPYC).", "single points in VASP (r²SCAN, HSE06), 3 runs (140 atoms): 1,693 to 4,995 s each on 32 vCPUs (AMD EPYC).", "r²SCAN single point in VASP, with Bader's charges by critic2 (140 atoms): 302 s on 32 vCPUs (Intel Xeon)."]}